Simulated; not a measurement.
{"formula": "CaMn2(P2O7)2", "space_group": "P1", "property": "magnetic ground state among collinear orders", "method": {"name": "r²SCAN+U (U = 1.7 eV on Mn)", "program": "dft", "known_error": "On oxides and halides with a U in our tests, it told rightly whether a magnet has a net moment or is an antiferromagnet in 158 of 184, missed measured ordered moments by 0.3 μB on average, and gave an order to 10 of 11 that really have none. Its competing phases and elements may have used any of our builds. Put on one zero, their energies agreed within 0.13 meV per atom in nine of ten, but about one magnetic run in fifty ended in another state."}, "notes": ["The moments are spins alone, and a site's is that within a sphere whose radius is about 0.4 of its atom's shortest bond.", "A label such as Mn1 counts that element's sites, in the structure's order.", "In our tests on oxides, the gap in r²SCAN with a U missed measured ones by 0.5 eV on average, and was about as often too wide as too narrow."], "caution": "Some of these results are doubtful; see the notes after them.", "values": {"magnetic_order": "ferromagnetic", "kind_of_order_is_decided_in_this_method": false, "net_moment_μB_per_formula_unit": 8.0, "magnetisation_T": 0.31, "site_moments_μB": {"Mn1": 3.26, "Mn2": 3.29, "O7": 0.04, "O12": 0.04}, "list_of_orders": [{"order": "spins opposed in none of the Mn1–Mn2 pairs at 4.60 Å, none of the Mn1–Mn1 pairs at 5.22 Å and all of the Mn1–Mn2 pairs at 6.41 Å", "energy_meV_per_magnetic_atom": 0.0}, {"order": "parallel spins", "energy_meV_per_magnetic_atom": 0}, {"order": "spins opposed in all of the Mn1–Mn2 pairs at 4.60 Å, none of the Mn1–Mn1 pairs at 5.22 Å and all of the Mn1–Mn2 pairs at 6.41 Å", "energy_meV_per_magnetic_atom": 0.2}]}, "structure": {"cell": {"a": 5.223, "b": 6.018, "c": 10.263, "alpha": 74.87, "beta": 86.92, "gamma": 74.64}, "sites": [["Ca", "1a", -0.0006, 0.0036, -0.0009], ["Mn", "1a", 0.0772, 0.9471, 0.6351], ["Mn", "1a", 0.0941, 0.5938, 0.2806], ["P", "1a", 0.2138, 0.4431, 0.5893], ["P", "1a", 0.5203, 0.045, 0.7798], ["P", "1a", 0.6461, 0.5006, 0.1226], ["P", "1a", 0.9319, 0.118, 0.3301], ["O", "1a", 0.0187, 0.9385, 0.2433], ["O", "1a", 0.0345, 0.2784, 0.5969], ["O", "1a", 0.0948, 0.6236, 0.6692], ["O", "1a", 0.1367, 0.2626, 0.3172], ["O", "1a", 0.274, 0.5605, 0.4439], ["O", "1a", 0.3688, 0.0969, 0.9009], ["O", "1a", 0.354, 0.6325, 0.114], ["O", "1a", 0.4173, 0.8784, 0.7177], ["O", "1a", 0.4884, 0.2885, 0.6595], ["O", "1a", 0.6639, 0.3003, 0.2669], ["O", "1a", 0.7583, 0.373, 0.018], ["O", "1a", 0.8205, 0.9628, 0.8032], ["O", "1a", 0.8151, 0.6647, 0.1477], ["O", "1a", 0.8724, -0.0009, 0.4724]], "relaxed_in": "r²SCAN+U (U = 1.7 eV on Mn)", "starting_structure": "a calculated one from the Alexandria database"}, "ground_state": {"method": "r²SCAN+U", "program": "dft", "energy_above_hull_meV_per_atom": 42}, "notes_on_the_results": {"notes": ["By their coarse meshes of k-points, the list's energies can be several meV off.", "The lowest orders that were compared lie within 1 meV per magnetic atom of each other, so in this method the crystal would order only below about 10 K, if at all, unless other pairs of spins couple more strongly.", "Another structure of this formula, one from the Materials Project in space group P1 too but with its atoms arranged differently, lies 14 meV per atom below the crystal.", "The magnetic order is undecided, since the lowest states are too close to rank with confidence. One of them has opposed spins and no net moment, and the values are for another.", "This is the lowest state found from 16 collinear starts. The list's distances and energies, per Mn, are from rougher runs with fewer k-points, on the structure relaxed from parallel spins. With the full k-points, and relaxed only where that promised a gain, the best other state lies within 0.1 meV per Mn of it. In the rougher runs, an opposed order at +1.1 meV per Mn has a gap in r²SCAN+U that is 0.16 eV wider than parallel spins'. The list leaves out further states, from +0.3 up.", "The electrons with a U may settle in several states, and this is the lowest that a search found in this cell."]}}